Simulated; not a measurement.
{"formula": "La2MgNi3Ge4", "space_group": "P-4m2", "property": "optical response and colour of a metal", "method": {"name": "r²SCAN", "program": "dft", "known_error": "In our tests on 21 metals, its reflectance near 633 nm missed the measured one by 4 percentage points in the median, but by 19 to 28 in copper, TiN and AuAl₂, and in an earlier test by 38 in VN."}, "notes": ["The spectrum is that of independent particles, without local fields or spin–orbit coupling. The free electrons' damping isn't calculated, but taken as 0.1 eV. The transitions between bands are smeared by 0.1 eV, and their lifetimes, which would smooth peaks and dips, are left out.", "A reflectance is a flat surface's at normal incidence, and the colour is that of its mirror reflection in daylight. They and ε are means over polarisations. The film is free-standing and has that mean ε, and the sunlight is AM1.5G. The sphere is far smaller than the wavelength, and a value for a range is a mean over photon energy.", "r²SCAN misplaces the f levels of La, so the transitions from or to them are unreliable.", "The lowest plasmon is taken as the first energy at which ε₁ rises through zero with an ε₂ under 2, or under 5 if that zero is sharp. The strongest peak of energy loss can lie far higher. Over 8 eV ε₁ often grazes zero, so the plasmon can be many eV wide, and another zero could have counted. Its energy hasn't been tested against measurement."], "values": {"unscreened_plasma_energy_of_free_electrons_eV": 4.19, "least_unscreened_plasma_energy_over_polarisations_eV": 2.78, "polarisation_of_plasmon_and_onset": "across c", "lowest_plasmon_eV": 14.92, "interband_onset_eV": null, "reflectance_percent": {"450 nm": 42, "550 nm": 44, "633 nm": 44, "650 nm": 44}, "permittivity_at_633_nm": {"ε1": 2.4, "ε2": 13}, "interband_ε2": {"0.5 eV": 43, "0.75 eV": 30, "1 eV": 23, "1.25 eV": 18, "1.5 eV": 15, "2 eV": 13, "3 eV": 13, "5 eV": 9.8}, "colour_CIELAB": {"L*": 72, "a*": -1, "b*": 1, "C*": 1}, "sunlight_absorbed_by_an_opaque_piece_percent": 47, "daylight_through_a_10_nm_film_percent": 32, "width_of_hyperbolic_range_eV": 0.0, "absorption_of_a_small_sphere_in_water_um2_per_um3": {"400 to 700 nm": 16, "700 to 1350 nm": 8.1}, "mean_interband_ε2_from_800_to_2500_nm": 24}, "structure": {"cell": {"a": 4.219, "c": 10.216}, "sites": [["La", "2g", 0, 0.5, 0.2631], ["Mg", "1a", 0, 0, 0], ["Ni", "1b", 0.5, 0.5, 0], ["Ni", "2g", 0, 0.5, 0.6139], ["Ge", "1c", 0.5, 0.5, 0.5], ["Ge", "1d", 0, 0, 0.5], ["Ge", "2g", 0, 0.5, 0.8509]], "relaxed_in": "r²SCAN", "starting_structure": "a calculated one from the Alexandria database"}, "ground_state": {"method": "r²SCAN", "program": "dft", "energy_above_hull_meV_per_atom": 33, "magnetic_order": "none"}, "notes_on_the_results": {"notes": ["The free electrons' plasma energy is 4.19 eV (4.7 across c and 2.8 along c). The plasmon is given for light polarised across c, where the crystal conducts best. That polarisation's ε₁ first rises through zero at 1.70 eV, but with an ε₂ of 14 that is too damped to count as a plasmon. The lowest zero that is sharp, or has little loss, is the plasmon at 14.92 eV.", "Up to 8 eV, the mean ε₂ of the transitions between bands has a local peak of 13 at 4.2 eV. For light polarised across c, the ε₂ of the transitions between bands is already over 1 at 0.3 eV, the lowest energy that is looked at, so no onset is given. A clear window, in which it stays under 1 just above the plasmon, is looked for only where the plasmon lies under 5 eV.", "The absorption of a small sphere of it in water has no strong, clear peak between 0.5 and 5 eV, but rises to 54 μm² per μm³ by 5 eV. The sphere's plasmon needs ε₁ near −3.5 and a small ε₂.", "From 4.39 eV to 4.65 eV, ε₁ is negative for one polarisation and positive for another, and that is the widest of several such stretches. But to count as hyperbolic it has to be larger in size than ε₂ in both, and no such range is 0.05 eV wide. Within that stretch it comes nearest at 4.60 eV, where ε is −1.2 + 12i across c and 1.3 + 12i along c."]}, "run_times": {"this_property": ["r²SCAN single point with independent-particle optics (10 atoms, 300 k-points, 75-point k-mesh for the optics, 166 bands, k·p interpolation between the k-points): 1.9 min on 4 vCPUs (AMD EPYC)."]}}